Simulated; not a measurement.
{"formula": "ZrIr4Zn2Ga", "space_group": "P4/mmm", "property": "Mössbauer parameters", "of": {"nucleus": "193Ir"}, "method": {"name": "r²SCAN", "program": "dft", "known_error": "These runs use's own PAW data, which differ from the ground state's."}, "notes": ["Spin–orbit coupling is left out, which can move the gradients at and beside Ir. In our tests it moved some heavy elements' by next to nothing, and Bi's in Bi₂Se₃ by over half."], "values": {"sites": {"Ir": {"isomer_shift_mm_per_s": -0.62, "quadrupole_splitting_mm_per_s": 0.66, "Vzz_1e21_V_per_m2": 4.16, "asymmetry": 0.46, "Vzz_axis": "along c"}}}, "structure": {"cell": {"a": 4.315, "c": 6.273}, "sites": [["Zr", "1a", 0, 0, 0], ["Ir", "4i", 0, 0.5, 0.2655], ["Zn", "1b", 0, 0, 0.5], ["Zn", "1c", 0.5, 0.5, 0], ["Ga", "1d", 0.5, 0.5, 0.5]], "relaxed_in": "r²SCAN", "starting_structure": "a calculated one from the Open Quantum Materials Database"}, "ground_state": {"method": "r²SCAN", "program": "dft", "energy_above_hull_meV_per_atom": 10, "magnetic_order": "none"}, "notes_on_the_results": {"notes": ["The parameters are for atoms at rest. Velocities are for the γ ray of 73 keV. The splitting has the sign of eQVzz, for the ground level's tabulated quadrupole moment Q of +751 mb (Stone, IAEA, INDC(NDS)-0833, 2021).", "At Ir, a coarser mesh of k-points changes the quadrupole splitting by 0.10 mm/s.", "By Löwdin's projections in the DFT code, Ir's d orbitals hold 8.23 electrons, and dxy + dx²−y² − (dxz + dyz)/2 − dz² is −0.02, with z along the axis of Vzz. These counts move charge from anions to cations, so they compare only between sites with like neighbours, and to about 0.03 electron. A positive imbalance makes Vzz more positive, but uneven p orbitals, which aren't counted, often outweigh it.", "The isomer shift is against Ir metal, from the density at the nucleus by a straight line that is fitted to the measured shifts of 7 sites. So few sites make the known error itself unsure, and five of them are complex ions, which we calculated in salts of our own choice."]}, "run_times": {"this_property": ["r²SCAN single point with electric field gradients (8 atoms, 3,388 k-points): 62 s on 4 vCPUs (Intel Xeon).", "r²SCAN single point with electric field gradients on a coarser k-mesh as a check (8 atoms, 1,620 k-points): 49 s on 4 vCPUs (Intel Xeon).", "r²SCAN single point (8 atoms, 720 k-points): 22 s on 4 vCPUs (AMD EPYC).", "Together these used 8.9 vCPU-minutes."]}}